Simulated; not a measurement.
{"formula": "Cs4Mg3H10", "space_group": "Cmce", "property": "point defect", "of": {"defect": "K on Cs's site", "site": ["Cs", "8f", 0, 0.0464, 0.3609]}, "method": {"name": "DD-RSH-CAM supercell at one k-point, with the atoms held where r²SCAN left them after a search in PBEsol, and corrected for its size", "program": "VASP 6.6.1, with our DFT code for the band gap and the permittivities, and pydefect 0.10.1 for the correction"}, "notes": ["An electron that might trap itself beside it wasn't sought. This K has no valence electron left to give once the defect's charge is 0, so at +2 the further holes are on the host's atoms. Only the nearest neighbours are listed, so longer bonds may be left out.", "The remaining notes are on the crystal's structure and ground state.", "The measured crystal that matches it was made under high pressure, and may be only metastable at normal pressure.", "The gap in r²SCAN is typically 20 to 30% too narrow, by our tests."], "caution": "Some of these results are doubtful; see the notes after them.", "structure": {"cell": {"a": 6.236, "b": 14.729, "c": 13.708}, "sites": [["Cs", "8f", 0, 0.0464, 0.3609], ["Cs", "8f", 0, 0.2459, 0.1056], ["Mg", "4a", 0, 0, 0], ["Mg", "8f", 0, 0.1168, 0.8441], ["H", "8e", 0.25, 0.3918, 0.25], ["H", "8f", 0, 0.0235, 0.1416], ["H", "8f", 0, 0.2553, 0.3535], ["H", "16g", 0.2056, 0.0945, 0.9603]], "relaxed_in": "r²SCAN", "starting_structure": "a measured one, of the deuterated compound, from the Crystallography Open Database"}, "values": {"host_band_gap_eV": 5.65, "stable_charges": [2, 0], "further_charges_may_be_stable": true, "transition_levels": [{"charges": "+2/0", "above_valence_band_eV": 2.1, "below_conduction_band_eV": 3.55}]}, "ground_state": {"method": "r²SCAN", "program": "our DFT code", "energy_above_hull_meV_per_atom": 0, "magnetic_order": "none"}, "notes_on_the_results": {"notes": ["Charges from +2 to −2 were calculated, in a supercell of 102 atoms whose images lie 11.9 Å apart. There, at one mean-value k-point, away from Γ, VASP relaxed 18 defect structures with PBEsol, and then, with r²SCAN, the best at each charge that the defect held. A relaxation stops, often at its first step in the second functional, once it is predicted to gain under 4 meV more in the first or 8 meV in the second, and that gain is counted. One that runs out of steps may have up to 50 meV left. The size correction (after Kumagai and Oba) uses a static permittivity of 7.1 to 9.8 by axis. Of two sites it is on the one that is lowest at a charge of 0, by 0.12 eV in PBEsol. Its other charges were started only there, and on another site its levels may differ.", "VASP then ran DD-RSH-CAM on five of the defect's structures and on the perfect cell, with the atoms held. Those are the states that were stable in r²SCAN or might become so, and the hybrid hasn't tested any other charge. The valence-band top is the perfect cell's highest level, moved by r²SCAN's step from its k-point to the true top, and the gap of 5.6 eV is DD-RSH-CAM's by our DFT code. DD-RSH-CAM's share of exact exchange falls from 100% at short range to 31% at long range, which is the inverse of the crystal's electronic permittivity, and is half way between at 0.4 Å.", "A charge of −1 isn't counted, since its last carriers may belong to the host, and stay near the defect only in so small a cell. But it may be a real state of the defect.", "As the Fermi level rises through the gap, the defect's charge seems to go from +2 to 0, then −1. (+2/0) lies 2.10 eV above the valence-band top and 3.55 eV below the conduction-band bottom. It takes more than one electron at once (negative U), and there the charge +1 lies 0.74 eV higher. (0/−1) isn't settled, and came out 5.45 eV above the valence-band top and 0.20 eV below the conduction-band bottom.", "Counting from the valence-band top, the study from r²SCAN's energies, in HSE06's gap of 4.3 eV, has (+2/0) at 1.25 eV. That puts (+2/0) 3.02 eV below HSE06's conduction-band bottom.", "At a charge of 0, it has 10 H at 2.90 to 3.22 Å, where Cs had 10 H at 3.02 to 3.15 Å. At a charge of −1, with one unpaired electron and 40% of the atoms' spin on one K, it has 10 H at 2.92 to 3.23 Å, where Cs had 10 H at 3.02 to 3.15 Å. At a charge of +2, it has 10 H at 2.76 to 3.27 Å, where Cs had 10 H at 3.02 to 3.15 Å, and lies 0.4 Å off the site, and one H atom has moved 2.5 Å off its site, and two H have formed a bond of 0.78 Å.", "At a charge of +2, DD-RSH-CAM leaves a force of 1.3 eV/Å, net of any in the perfect cell, on an atom, so that state might gain up to some tenths of an eV by relaxing."], "on_the_method": {"known_error": "This sort of defect wasn't checked systematically, but donors' levels deeper than 0.1 eV were 0.4 eV from measured ones on average, and anion vacancies' 0.2 eV."}}, "run_times": {"this_property": ["Our DFT code, r²SCAN DFPT permittivity and Born charges with their ground state (34 atoms, 16 k-points, further k-points of its own for the field's response): 20 s on 16 vCPUs (AMD EPYC).", "Our DFT code, RPA@r²SCAN dielectric matrix at one q-point with its ground state (34 atoms, 3 k-points, 2,626 empty bands, 100 eV screening cutoff): 5.8 min on 16 vCPUs (Intel Xeon).", "Our DFT code, DD-RSH-CAM single point (34 atoms, 12 k-points): 1.8 min on 16 vCPUs (AMD EPYC).", "Our DFT code, DD-RSH-CAM's screened stand-in single point with band energies (34 atoms, 12 k-points, bands at 2 k-points): 4.5 min on 16 vCPUs (Intel Xeon).", "Our DFT code, r²SCAN single point (34 atoms, 16 k-points): 19 s on 4 vCPUs (Intel Xeon).", "Our DFT code, HSE06 single point with band energies (34 atoms, 12 k-points, bands at 2 k-points): 2.5 min on 16 vCPUs (AMD EPYC).", "Our DFT code, r²SCAN single point with band energies (34 atoms, 40 k-points, bands at 4 k-points): 7 s on 16 vCPUs (AMD EPYC).", "Our DFT code, r²SCAN DFPT Γ-point phonons, permittivity and Born charges with their ground state (34 atoms, 16 k-points, further k-points of its own for the field's response): 74 s on 16 vCPUs (AMD EPYC).", "pydefect, finite-size charge corrections, 37 runs: 2 to 7 s each on 4 vCPUs (AMD EPYC), summing to 1.7 min.", "Its runs, timed or not, include those on the perfect crystal, and the semilocal search for the defect's structures."]}}